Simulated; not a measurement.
{"formula": "TiCu2Zn", "space_group": "P4/mmm", "property": "magnetic ground state among collinear orders", "method": {"name": "r²SCAN", "program": "dft", "known_error": "On metals with no moment on V to Ni or in an f shell in our tests, it told rightly whether a magnet has a net moment or is an antiferromagnet in 4 of 7, gave moments to 7 of 18 that have no magnetic order, and made weak magnets' moments several times too large. Its competing phases and elements may have used any of our builds. Put on one zero, their energies agreed within 0.13 meV per atom in nine of ten, but about one magnetic run in fifty ended in another state."}, "notes": ["The moments are spins alone, and a site's is that within a sphere whose radius is about 0.4 of its atom's shortest bond.", "The polarisation is averaged over about 0.1 eV.", "r²SCAN can give a metal moments that are too large, or that the real one lacks, and can choose the wrong order."], "caution": "Some of these results are doubtful; see the notes after them.", "values": {"magnetic_order": "ferromagnetic", "kind_of_order_is_decided_in_this_method": true, "net_moment_μB_per_formula_unit": 0.95, "magnetisation_T": 0.21, "site_moments_μB": {"Ti": 0.68, "Cu": 0.03}, "spin_polarisation_at_fermi_level_percent": 22, "list_of_orders": [{"order": "parallel spins", "energy_meV_per_magnetic_atom": 0}, {"order": "spins opposed in none of the Ti–Ti pairs at 2.82 Å, none at 3.99 Å and all at 6.71 Å", "energy_meV_per_magnetic_atom": 14.2}, {"order": "spins opposed in 1/4 of the Ti–Ti pairs at 2.82 Å, half at 3.99 Å and none at 6.71 Å", "energy_meV_per_magnetic_atom": 27}, {"order": "spins opposed in half of the Ti–Ti pairs at 2.82 Å, half at 3.99 Å and none at 6.71 Å", "energy_meV_per_magnetic_atom": 35}]}, "structure": {"cell": {"a": 2.818, "c": 6.726}, "sites": [["Ti", "1a", 0, 0, 0], ["Cu", "2h", 0.5, 0.5, 0.2688], ["Zn", "1b", 0, 0, 0.5]], "relaxed_in": "r²SCAN", "starting_structure": "a calculated one from the Open Quantum Materials Database"}, "ground_state": {"method": "r²SCAN", "program": "dft", "energy_above_hull_meV_per_atom": 75}, "notes_on_the_results": {"notes": ["By their coarse meshes of k-points, the list's energies can be several meV off.", "The crystal lies 75 meV per atom above another structure of this formula, one from the Materials Project in space group Fm-3m.", "This is the lowest state found from nine collinear starts. The list's distances and energies, per Ti, are from rougher runs with fewer k-points, on the structure relaxed from parallel spins. With the full k-points, and relaxed only where that promised a gain, the best other state lies 8.8 meV per Ti higher. The list leaves out further states, from +58 up."]}}